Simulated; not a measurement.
{"formula": "CoAu2(CN)8·8H2O", "space_group": "P-1", "property": "effective masses", "method": {"name": "r²SCAN+rVV10 without spin–orbit coupling or phonons, as the bare bands' conductivity masses, averaged over each edge's carriers at 300 K", "program": "The DFT code and BoltzTraP2 26.3.1", "known_error": "We have no test on magnets or on bands as narrow as its electrons' and holes', whose masses depend strongly on the functional, and whose real carriers often hop as small polarons."}, "notes": ["A carrier's mass is the harmonic mean over directions.", "The distance to the next band is the least at one k-point, among the states within 0.1 eV of the edge.", "A density-of-states mass is that of one band with both spins which would hold as many carriers.", "The moments are held in their order, which a real crystal may have lost at 300 K. Another order, even of nearly the same energy, can halve or double a heavy mass.", "Values are capped at 50 mₑ. A heavier mass is only rough, and the interpolation's noise can make it far too light.", "Coordinates of k are in the reciprocal axes of the conventional cell.", "The remaining notes are on the crystal's structure and ground state.", "Without a U, the gap in r²SCAN+rVV10 of a compound with moments on an open d shell can be several times too narrow.", "r²SCAN+rVV10 can choose the wrong magnetic order, or give one to a crystal that really has none."], "caution": "Some of these results are doubtful; see the notes after them.", "values": {"electron_mass_mₑ": 27, "electron_masses_by_direction_mₑ": {"along [101]": 9.1, "at 20° from [1−10]": "over 50", "at 28° from [11−1]": "over 50"}, "electron_density_of_states_mass_mₑ": 11, "effective_density_of_conduction_states_at_300_K_per_cm3": 8.9e+20, "conduction_bottom_at": "zone-boundary point k = (0, 0, 0.5)", "distance_to_the_next_conduction_band_of_its_spin_eV": 0.15, "distance_to_the_conduction_bottom_of_the_other_spin_eV": 0.25, "hole_mass_mₑ": 19, "hole_masses_by_direction_mₑ": {"along [101]": 6.2, "at 22° from a": "over 50", "at 8° from the normal to the ac plane": "over 50"}, "hole_density_of_states_mass_mₑ": 12, "effective_density_of_valence_states_at_300_K_per_cm3": 9.8e+20, "valence_top_at": "zone-boundary point k = (0, 0.5, 0)", "distance_to_the_next_valence_band_of_its_spin_eV": 0.02, "distance_to_the_valence_top_of_the_other_spin_eV": 0.63}, "structure": {"cell": {"a": 6.378, "b": 8.295, "c": 10.093, "alpha": 93.16, "beta": 105.59, "gamma": 99.5}, "sites": [["Co", "1a", 0, 0, 0], ["Au", "1f", 0.5, 0, 0.5], ["Au", "1g", 0, 0.5, 0.5], ["C", "2i", 0.0069, 0.4232, 0.6842], ["C", "2i", 0.1003, 0.7294, 0.5917], ["C", "2i", 0.3198, 0.0076, 0.3063], ["C", "2i", 0.4512, 0.2233, 0.5518], ["O", "2i", 0.0159, 0.2532, 0.0335], ["O", "2i", 0.2564, 0.035, 0.9129], ["O", "2i", 0.3991, 0.4489, 0.1637], ["O", "2i", 0.4131, 0.7039, -0.0002], ["N", "2i", 0.0168, 0.3823, 0.7926], ["N", "2i", 0.1575, 0.8618, 0.6465], ["N", "2i", 0.2174, 0.0123, 0.1939], ["N", "2i", 0.4256, 0.3533, 0.5827], ["H", "2i", 0.0173, 0.3016, 0.9462], ["H", "2i", 0.1476, 0.3186, 0.1023], ["H", "2i", 0.2304, -0.003, 0.8158], ["H", "2i", 0.264, 0.7295, 0.9718], ["H", "2i", 0.3841, 0.1275, 0.9414], ["H", "2i", 0.4048, 0.6188, 0.0635], ["H", "2i", 0.4722, 0.4955, 0.2589], ["H", "2i", 0.4993, 0.3913, 0.1281]], "relaxed_in": "r²SCAN+rVV10", "starting_structure": "a measured one from the Crystallography Open Database"}, "ground_state": {"method": "r²SCAN+rVV10", "program": "dft", "energy_above_hull_meV_per_atom": 293, "magnetic_order": "ferromagnetic", "kind_of_order_is_decided_in_this_method": false}, "notes_on_the_results": {"notes": ["Electrons, whose edge lies at the zone-boundary point k = (0, 0, 0.5): 9.09 mₑ along [101], 550 at 20° from [1−10] and 1300 at 28° from [11−1], with a harmonic mean of 26.7. Their density-of-states mass, that of one band with both spins which would hold as many carriers as all their valleys do, is 10.8 mₑ. At the edge's own wavevector, the next band of its spin lies 0.51 eV higher. Among the states within 0.1 eV of the edge, that vertical distance falls to about 0.15 eV. The other spin's edge lies about 0.25 eV higher.", "Holes, whose edge lies at the zone-boundary point k = (0, 0.5, 0): 6.18 mₑ along [101], 2900 at 22° from a and 8000 at 8° from the normal to the ac plane, with a harmonic mean of 18.5. Their density-of-states mass, that of one band with both spins which would hold as many carriers as all their valleys do, is 11.5 mₑ. At the edge's own wavevector, the next band of its spin lies 0.05 eV lower. Among the states within 0.1 eV of the edge, that vertical distance falls to about 0.02 eV. The other spin's edge lies about 0.63 eV lower.", "HSE06 puts the conduction bottom at zone-boundary point k = (0.5, 0, −0.5), so the electrons' masses may differ from these.", "HSE06 puts the valence top at zone-boundary point k = (0.5, 0, −0.5), so the holes' masses may differ from these.", "The gap of these bands, 1.90 eV, is well under HSE06's, 4.04, but HSE06 can overstate the gaps of such compounds, so either may be the nearer.", "The remaining notes are on the crystal's structure and ground state.", "Its volume ends 6% smaller than in the measured structure from which it began. The calculation leaves out thermal and zero-point expansion.", "The magnetic order is undecided, since the lowest states are too close to rank with confidence."]}, "run_times": {"this_property": ["r²SCAN+rVV10 single point with band energies, 5 runs (43 atoms, 96 k-points, spin-polarised): from 60 s (bands at 2 k-points) to 2.0 min (bands at 320 k-points) on 16 vCPUs (AMD EPYC), summing to 7.7 min.", "BoltzTraP2, band interpolation and Boltzmann transport (43 atoms, 7 bands, 322 irreducible k-points): 5 s on 4 vCPUs (AMD EPYC).", "Together these used 2.1 vCPU-hours."]}}